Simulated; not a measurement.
{"formula": "LaPt5", "space_group": "P6/mmm", "property": "phonon-limited electrical resistivity", "method": {"name": "Harmonic phonons and their coupling to the electrons by linear response in r²SCAN, without spin–orbit coupling, and then the Boltzmann equation, whose result our own script scales to the converged plasma energy", "program": "dft", "known_error": "In our tests it gave 0.35 to 1.6 times the measured resistivities of 37 compounds, and typically 0.85 times."}, "notes": ["The mesh of phonons stands for a supercell 13 Å wide. The electrons' smearing of 0.4 eV, with which the phonons were calculated, can hide a weak charge-density wave. For the sums over the Fermi surface, the phonons and their coupling were interpolated onto a much denser mesh.", "The resistivity that is given without an axis is the inverse of the conductivity's mean over directions, the mean free path is a mean too, and the plasma energy a root mean square.", "Spin–orbit coupling is left out, which may matter with Pt.", "In our tests on 20 superconductors, λ in r²SCAN was typically 1.5 times the value inferred from experiment."], "caution": "Some of these results are doubtful; see the notes after them.", "structure": {"cell": {"a": 5.424, "c": 4.398}, "sites": [["La", "1a", 0, 0, 0], ["Pt", "2c", "1/3", "2/3", 0], ["Pt", "3g", 0.5, 0, 0.5]], "relaxed_in": "r²SCAN", "starting_structure": "a measured one from the Crystallography Open Database"}, "values": {"resistivity_300K_microohm_cm": 22, "resistivity_by_axis_300K_microohm_cm": {"a": 31, "c": 14}, "resistivity_rise_300K_percent_per_K": 0.34, "resistivity_77K_microohm_cm": 4.6, "resistivity_of_8nm_wire_along_best_of_three_axes_300K_microohm_cm": 19, "current_weighted_mean_free_path_300K_nm": 5.1, "drude_lifetime_300K_fs": 8.9, "electronic_thermal_conductivity_by_wiedemann_franz_300K_W_per_m_K": 33, "plasma_energy_eV": 5.0, "plasma_energy_by_axis_eV": {"a": 4.2, "c": 6.2}, "root_mean_square_fermi_speed_1e6_m_per_s": 0.53, "states_of_both_spins_at_fermi_level_per_eV_per_atom": 0.64, "electron_phonon_coupling_lambda": 0.45, "transport_electron_phonon_coupling": 0.48, "phonon_energy_below_which_half_of_the_transport_coupling_lies_meV": 9.3, "phonon_energy_below_which_half_of_the_resistivity_at_77K_lies_meV": 8.9}, "ground_state": {"method": "r²SCAN", "program": "dft", "energy_above_hull_meV_per_atom": 0, "magnetic_order": "none"}, "notes_on_the_results": {"notes": ["In μΩ cm, the resistivity is 1207 times the transport coupling, λ_tr, over the square of the plasma energy in eV, times 0.98 for how fully 300 K excites the phonons, and times 0.97 for the rest: the current favours the states that scatter least, and the bands change within kT of the Fermi level. The rise with temperature and the value at 77 K are by Ziman's formula, which at 77 K lay 10 to 80% above the full Boltzmann equation in our tests.", "The wire is a square one along c, the best of three directions at right angles, whose walls scatter every electron diffusely. Wires in other directions may differ: in our two tests on cubic metals, they gave up to 7% more in NiAl, and about twice as much in ReO₃.", "The mean free path isn't scaled to the converged plasma energy, and its convergence with the mesh for the Fermi surface wasn't checked. With an eighth of the points on the mesh for the Fermi surface, the resistivity comes out 1% lower, and the wire's differs by 1%. The full mesh's density of states is within 3% of the converged one. The phonons' own mesh wasn't refined. The phonons were calculated directly at none of the wavevectors that would double the primitive cell, so an instability there could be missed."]}, "run_times": {"this_property": ["r²SCAN single point, 2 runs (6 atoms): 6 s (150 k-points) and 14 s (891 k-points) on 4 vCPUs (Intel Xeon).", "r²SCAN relaxation (6 atoms, 441 k-points, 4 steps): 17 s on 4 vCPUs (Intel Xeon).", "r²SCAN DFPT electron–phonon coupling with its ground state, Boltzmann resistivity and Eliashberg equations (6 atoms, 9×9×9 k-mesh, 3×3×3 q-mesh, 20×20×20 fine k- and q-mesh): 9.8 min on 60 vCPUs (Intel Xeon).", "Together these used 9.9 vCPU-hours."]}}